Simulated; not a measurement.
{"formula": "YSc2Cu", "space_group": "Pnma", "property": "orbital make-up of the electronic states", "method": {"name": "r²SCAN, with Löwdin's projections of the states", "program": "our DFT code", "known_error": "In our tests on 61 crystals, our DFT code and VASP agreed within 0.05 eV on a centre and 1 point on a share nine times in ten, but another choice of orbitals often changes a share by 10 to 60% of itself, and typically moves a centre by 0.1 eV, or by 0.3 for an early metal's d and 0.7 for a metal's p."}, "notes": ["Our DFT code projects the states on free atoms' orbitals, made orthogonal by Löwdin's method, and our own script averages over energy, so counts and shares are approximate.", "A shell's centre is the mean energy of the middle 80% of its filled states, over all its element's atoms, and its marks are the means around their 10% and 90% points. Its count includes its share of the bonds, so a formally empty shell has one too.", "Energies are from the Fermi level, and states are counted down to −12 eV, or −17 for Y 4d and Sc 3d. A shell may have gaps between its marks, so its centre is a mean and needn't be a level. Weight in a distant band can pull a mark far out, and the centre too.", "Densities of states are of both spins, and are converged to about 5%, except beside narrow peaks and in dips. Those at the Fermi level are averaged over about 0.1 eV, so beside a steep edge they take in its tail.", "The rest of the states lies in shells that aren't named, such as most elements' outer s, or in no orbital, as between the atoms. Most metals' empty p shells aren't projected on, so their neighbours' counts and shares take in part of that weight.", "The d shells of Y and Sc are wide enough to take in part of the neighbours' states, so their weight in the filled states and at the Fermi level can be too high.", "The remaining notes are on the crystal's structure and ground state.", "r²SCAN can give a metal moments that are too large, or that the real one lacks, and can choose the wrong order."], "structure": {"cell": {"a": 6.544, "b": 9.554, "c": 5.971}, "sites": [["Y", "4c", 0.0204, 0.25, 0.13], ["Sc", "8d", 0.1806, 0.0568, 0.6804], ["Cu", "4c", 0.404, 0.25, 0.9145]], "relaxed_in": "r²SCAN", "starting_structure": "a calculated one from the Alexandria database"}, "values": {"filled_shells": {"Y 4d": {"electrons_per_atom": 2.3, "centre_eV": -1.26, "lower_mark_eV": -3.5, "upper_mark_eV": -0.2}, "Sc 3d": {"electrons_per_atom": 1.8, "centre_eV": -1.03, "lower_mark_eV": -3.2, "upper_mark_eV": -0.2}, "Cu 3d": {"electrons_per_atom": 9.6, "centre_eV": -3.48, "lower_mark_eV": -3.7, "upper_mark_eV": -3.3}}, "states_at_the_fermi_level_per_eV_per_atom": 0.62, "mean_states_per_eV_per_atom_in_ranges_from_the_fermi_level": {"−1.5 to 0 eV": 0.89, "−0.3 to 0 eV": 1.08, "0 to 0.3 eV": 0.66, "0 to 1.5 eV": 1.28}, "shares_at_the_fermi_level_percent": {"Sc 3d": 54, "Y 4d": 24, "Cu 3d": 2, "the rest": 19}, "states_at_the_fermi_level_per_eV_per_atom_of_its_element": {"Y 4d": 0.6, "Sc 3d": 0.67, "Cu 3d": 0.055}}, "ground_state": {"method": "r²SCAN", "program": "our DFT code", "energy_above_hull_meV_per_atom": 48, "magnetic_order": "antiferromagnetic"}, "notes_on_the_results": {"notes": ["Within 1.5 eV of the Fermi level the density of states, per eV and atom and averaged over about 0.1 eV, is highest (1.79) at +1.40 eV. Within 1.5 eV of the Fermi level it is lowest (0.35) at −1.45 eV."]}, "run_times": {"this_property": ["Our DFT code, r²SCAN single point with density of states (16 atoms, 144 k-points, 770-point k-mesh for the density of states, spin-polarised): 6.3 min on 16 vCPUs (Intel Xeon)."]}}